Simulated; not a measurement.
{"formula": "Sr2CaMg9", "space_group": "R-3m", "property": "optical response and colour of a metal", "method": {"name": "r²SCAN", "program": "dft", "known_error": "In our tests on 21 metals, its reflectance near 633 nm missed the measured one by 4 percentage points in the median, but by 19 to 28 in copper, TiN and AuAl₂, and in an earlier test by 38 in VN."}, "notes": ["The spectrum is that of independent particles, without local fields or spin–orbit coupling. The free electrons' damping isn't calculated, but taken as 0.1 eV. The transitions between bands are smeared by 0.1 eV, and their lifetimes, which would smooth peaks and dips, are left out.", "A reflectance is a flat surface's at normal incidence, and the colour is that of its mirror reflection in daylight. They and ε are means over polarisations. The film is free-standing and has that mean ε, and the sunlight is AM1.5G. The sphere is far smaller than the wavelength, and a value for a range is a mean over photon energy.", "The lowest plasmon is taken as the first energy at which ε₁ rises through zero with an ε₂ under 2, or under 5 if that zero is sharp. The strongest peak of energy loss can lie far higher. Over 8 eV ε₁ often grazes zero, so the plasmon can be many eV wide, and another zero could have counted. Its energy hasn't been tested against measurement."], "structure": {"cell": {"a": 6.296, "c": 30.374}, "sites": [["Sr", "6c", 0, 0, 0.1422], ["Ca", "3a", 0, 0, 0], ["Mg", "3b", 0, 0, 0.5], ["Mg", "6c", 0, 0, 0.3336], ["Mg", "18h", 0.166, 0.834, 0.2518]], "relaxed_in": "r²SCAN", "starting_structure": "a calculated one from the Alexandria database"}, "values": {"unscreened_plasma_energy_of_free_electrons_eV": 4.5, "least_unscreened_plasma_energy_over_polarisations_eV": 4.33, "polarisation_of_plasmon_and_onset": "along c", "lowest_plasmon_eV": 9.79, "interband_onset_eV": null, "reflectance_percent": {"450 nm": 71, "550 nm": 69, "633 nm": 72, "650 nm": 73}, "permittivity_at_633_nm": {"ε1": -13, "ε2": 11}, "interband_ε2": {"0.5 eV": 87, "0.75 eV": 56, "1 eV": 37, "1.25 eV": 20, "1.5 eV": 12, "2 eV": 10, "3 eV": 4.8, "5 eV": 1.6}, "plasmonic_quality_−ε1/ε2_at_633_nm": 1.2, "colour_CIELAB": {"L*": 87, "a*": 2, "b*": 0, "C*": 2}, "sunlight_absorbed_by_an_opaque_piece_percent": 23, "daylight_through_a_10_nm_film_percent": 35, "width_of_hyperbolic_range_eV": 0.0, "absorption_of_a_small_sphere_in_water_um2_per_um3": {"400 to 700 nm": 23, "700 to 1350 nm": 3.6}, "mean_interband_ε2_from_800_to_2500_nm": 38}, "ground_state": {"method": "r²SCAN", "program": "dft", "energy_above_hull_meV_per_atom": 35, "magnetic_order": "none"}, "notes_on_the_results": {"notes": ["The free electrons' plasma energy is 4.50 eV (4.3 across c and 4.8 along c). The plasmon is given for light polarised along c, where the crystal conducts best. With the transitions between bands, the lowest plasmon lies at 9.79 eV, where that polarisation's ε₁ rises through zero and ε₂, with the free electrons' part, is 0.14.", "For light polarised along c, the ε₂ of the transitions between bands is already over 1 at 0.3 eV, the lowest energy that is looked at, so no onset is given. A clear window, in which it stays under 1 just above the plasmon, is looked for only where the plasmon lies under 5 eV.", "The absorption of a small sphere of it in water has no strong, clear peak between 0.5 and 5 eV, but rises to 285 μm² per μm³ by 5 eV. The sphere's plasmon needs ε₁ near −3.5 and a small ε₂."]}, "run_times": {"this_property": ["r²SCAN single point with independent-particle optics (12 atoms, 196 k-points, 174 bands, k·p interpolation between the k-points): 1.8 min on 4 vCPUs (AMD EPYC)."]}}